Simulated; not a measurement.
{"formula": "Y4ZrCo5", "space_group": "P4/mmm", "property": "electric field gradients and quadrupole couplings", "method": {"name": "r²SCAN", "program": "dft", "known_error": "In our tests on 74 crystals, none a known magnet or with a U, 83 quadrupole couplings lay typically 10% from the measured ones, but small ones can be far off, and in four salts with nearly degenerate d orbitals Fe's Mössbauer splittings were mostly 1.6 to 3 times too large."}, "notes": ["The gradients are for atoms at rest. Vzz is the tensor's principal value of largest size. A coupling is the size of eQVzz/h, for the isotope's tabulated quadrupole moment Q (Stone, IAEA, INDC(NDS)-0833, 2021). A site's number counts its element's sites in the structure's order.", "The gradients are those of the magnetic state, whose order, uneven filling of the orbitals or slight distortion can give a site a gradient or an asymmetry that the structure's symmetry forbids. Where it makes a site's atoms differ, the largest is given. An NQR line leaves out the hyperfine field of that order, which would split it.", "The remaining notes are on the crystal's structure and ground state.", "r²SCAN puts the magnetic metals Cr, Fe and Co too low in energy beside many of their compounds, so one that has been made can seem unstable, most of all where that element is among its competing phases.", "r²SCAN can give a metal moments that are too large, or that the real one lacks, and can choose the wrong order."], "caution": "Some of these results are doubtful; see the notes after them.", "structure": {"cell": {"a": 3.338, "c": 16.842}, "sites": [["Y", "2g", 0, 0, 0.1974], ["Y", "2g", 0, 0, 0.399], ["Zr", "1a", 0, 0, 0], ["Co", "1d", 0.5, 0.5, 0.5], ["Co", "2h", 0.5, 0.5, 0.0846], ["Co", "2h", 0.5, 0.5, 0.2965]], "relaxed_in": "r²SCAN", "starting_structure": "a guess, made by putting other elements into a known structure and scaling its cell"}, "values": {"sites": {"Y1": {"Vzz_1e21_V_per_m2": -2.43, "asymmetry": 0.0}, "Y2": {"Vzz_1e21_V_per_m2": -1.18, "asymmetry": 0.0}, "Zr": {"Vzz_1e21_V_per_m2": 7.33, "asymmetry": 0.0, "isotope": "91Zr", "quadrupole_coupling_size_MHz": 31.2, "highest_NQR_line_MHz": 9.36}, "Co1": {"Vzz_1e21_V_per_m2": 0.85, "asymmetry": 0.0, "Vzz_axis": "along c", "isotope": "59Co", "quadrupole_coupling_size_MHz": 8.67, "highest_NQR_line_MHz": 1.86}, "Co2": {"Vzz_1e21_V_per_m2": -2.83, "asymmetry": 0.0, "Vzz_axis": "along c (towards a neighbouring Co)", "isotope": "59Co", "quadrupole_coupling_size_MHz": 28.7, "highest_NQR_line_MHz": 6.16}, "Co3": {"Vzz_1e21_V_per_m2": 1.25, "asymmetry": 0.0, "Vzz_axis": "along c", "isotope": "59Co", "quadrupole_coupling_size_MHz": 12.7, "highest_NQR_line_MHz": 2.72}}}, "ground_state": {"method": "r²SCAN", "program": "dft", "energy_above_hull_meV_per_atom": 17, "magnetic_order": "antiferromagnetic"}, "notes_on_the_results": {"notes": ["By Löwdin's projections, Co1's d orbitals hold 7.88 electrons, and dxy + dx²−y² − (dxz + dyz)/2 − dz² is +0.01, with z along the axis of Vzz; Co2's d orbitals hold 7.80 electrons, and dxy + dx²−y² − (dxz + dyz)/2 − dz² is −0.01, with z along the axis of Vzz; Co3's d orbitals hold 7.87 electrons, and dxy + dx²−y² − (dxz + dyz)/2 − dz² is +0.01, with z along the axis of Vzz. These counts move charge from anions to cations, so they compare only between sites with like neighbours, and to about 0.03 electron. A positive imbalance makes Vzz more positive, but uneven p orbitals, which aren't counted, often outweigh it.", "At Y1, Y2 and Zr, a coarser mesh of k-points may change the gradient by up to a quarter, or by 0.04 × 10²¹ V/m² where it is small."]}, "run_times": {"this_property": ["r²SCAN single point with electric field gradients, 2 runs (20 atoms, spin-polarised): 47 s (242 k-points) and 82 s (512 k-points) on 16 vCPUs (AMD EPYC).", "r²SCAN single point (20 atoms, 242 k-points, spin-polarised): 69 s on 16 vCPUs (AMD EPYC).", "Together these used 53 vCPU-minutes."]}}